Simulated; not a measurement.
{"formula": "CrTi5(PO4)6", "space_group": "P1", "property": "orbital make-up of the electronic states", "method": {"name": "r²SCAN+U (U = 1 eV on Cr and 1.4 eV on Ti), with Löwdin's projections of the states", "program": "our DFT code", "known_error": "In our tests on eleven compounds of Cr to Ni, VASP's U, which acts on other orbitals than our DFT code's, gave the d states 1 to 9 points more of the valence edge, in one made the lowest empty state another band's, and moved the d states' centre up by up to 0.4 eV and the anion's p down by up to 0.6 in the five where those were compared, while another choice of orbitals often changes a share by 10 to 60% of itself."}, "notes": ["Our DFT code projects the states on free atoms' orbitals, made orthogonal by Löwdin's method, and our own script averages over energy, so counts and shares are approximate.", "A shell's centre is the mean energy of the middle 80% of its filled states, over all its element's atoms, and its marks are the means around their 10% and 90% points. Its count includes its share of the bonds, so a formally empty shell has one too.", "What a shell has below the lowest energy that is counted, as in the 2s bands of N, O and F, is left out, so its count can be short.", "Energies are from the valence-band top, and states are counted down to −12 eV. A shell may have gaps between its marks, so its centre is a mean and needn't be a level. Weight in a distant band can pull a mark far out, and the centre too.", "The U lowers the filled states of the shell that it acts on and raises the empty ones, so these figures depend on its size.", "The shares of the highest filled and the lowest empty state are means over any states that are degenerate with them. Those within 0.3 eV can differ, since a flatter band nearby can outweigh that state.", "The rest of the states lies in shells that aren't named, such as most elements' outer s, or in no orbital, as between the atoms. Most metals' empty p shells aren't projected on, so their neighbours' counts and shares take in part of that weight.", "The remaining notes are on the crystal's structure and ground state.", "In our tests on oxides, the gap in r²SCAN with a U missed measured ones by 0.5 eV on average, and was about as often too wide as too narrow.", "r²SCAN+U can choose the wrong magnetic order, or give one to a crystal that really has none.", "With a U, an order of the d orbitals can distort a crystal far more than it really does."], "caution": "The crystal's structure or ground state is in some doubt; see the notes after the results.", "values": {"filled_shells": {"Cr 3d": {"electrons_per_atom": 4.0, "centre_eV": -4.1, "lower_mark_eV": -8.1, "upper_mark_eV": -2.0}, "Ti 3d": {"electrons_per_atom": 2.1, "centre_eV": -3.79, "lower_mark_eV": -8.8, "upper_mark_eV": -0.3}, "P 3p": {"electrons_per_atom": 1.0, "centre_eV": -7.84, "lower_mark_eV": -8.9, "upper_mark_eV": -5.0}, "O 2p": {"electrons_per_atom": 5.0, "centre_eV": -5.59, "lower_mark_eV": -9.1, "upper_mark_eV": -3.2}}, "shares_within_0.3_eV_of_the_valence_band_top_percent": {"Ti 3d": 83, "O 2p": 12, "P 3p": 1, "the rest": 4}, "shares_within_0.3_eV_of_the_conduction_band_bottom_percent": {"Ti 3d": 89, "O 2p": 7, "Cr 3d": 1, "the rest": 2}, "shares_of_the_highest_filled_state_percent": {"Ti 3d": 83, "O 2p": 13, "P 3p": 1, "the rest": 3}, "shares_of_the_lowest_empty_state_percent": {"Ti 3d": 88, "O 2p": 7, "Cr 3d": 1, "P 3p": 1, "the rest": 3}, "other_spins_edge_below_the_valence_band_top_eV": 1.96, "other_spins_edge_above_the_conduction_band_bottom_eV": 0.98, "top_and_bottom_have_opposite_spins": false}, "structure": {"cell": {"a": 8.419, "b": 8.42, "c": 8.468, "alpha": 61.57, "beta": 61.54, "gamma": 61.69}, "sites": [["Cr", "1a", 0, 0, 0], ["Ti", "1a", 0.143, 0.1436, 0.1448], ["Ti", "1a", 0.2816, 0.2824, 0.2849], ["Ti", "1a", 0.4981, 0.4994, 0.4984], ["Ti", "1a", 0.6403, 0.6402, 0.6414], ["Ti", "1a", 0.782, 0.781, 0.7844], ["P", "1a", 0.0978, 0.6873, 0.3873], ["P", "1a", 0.1819, 0.6026, 0.8915], ["P", "1a", 0.3867, 0.0972, 0.6868], ["P", "1a", 0.6019, 0.8905, 0.1821], ["P", "1a", 0.6876, 0.3862, 0.1004], ["P", "1a", 0.8898, 0.1829, 0.6054], ["O", "1a", 0.0291, 0.6358, 0.8222], ["O", "1a", 0.0471, 0.2016, 0.4066], ["O", "1a", 0.0812, 0.8855, 0.2314], ["O", "1a", 0.1416, 0.7577, 0.9589], ["O", "1a", 0.1446, 0.529, 0.3175], ["O", "1a", 0.199, 0.4035, 0.0498], ["O", "1a", 0.2317, 0.0797, 0.8842], ["O", "1a", 0.251, 0.6491, 0.4583], ["O", "1a", 0.3175, 0.1431, 0.5288], ["O", "1a", 0.3812, 0.5847, 0.735], ["O", "1a", 0.4018, 0.0487, 0.2], ["O", "1a", 0.4582, 0.2511, 0.6476], ["O", "1a", 0.5289, 0.3158, 0.1474], ["O", "1a", 0.5446, 0.899, 0.697], ["O", "1a", 0.5829, 0.7347, 0.3801], ["O", "1a", 0.6353, 0.8221, 0.0291], ["O", "1a", 0.6498, 0.4565, 0.2535], ["O", "1a", 0.6983, 0.5431, 0.9037], ["O", "1a", 0.7331, 0.3826, 0.5868], ["O", "1a", 0.7568, 0.959, 0.142], ["O", "1a", 0.8205, 0.0292, 0.6396], ["O", "1a", 0.8865, 0.2304, 0.0831], ["O", "1a", 0.8999, 0.6971, 0.5449], ["O", "1a", 0.9569, 0.1442, 0.7596]], "relaxed_in": "r²SCAN+U (U = 1 eV on Cr and 1.4 eV on Ti)", "starting_structure": "a calculated one from the Materials Project"}, "ground_state": {"method": "r²SCAN+U", "program": "our DFT code", "energy_above_hull_meV_per_atom": 46, "magnetic_order": "ferrimagnetic", "kind_of_order_is_decided_in_this_method": false}, "notes_on_the_results": {"notes": ["The remaining notes are on the crystal's structure and ground state.", "The crystal's structure is within 0.1 Å of space group R3.", "The crystal's relaxation began in space group R3 with 36 atoms in the primitive cell, and didn't keep that symmetry.", "The magnetic order is undecided, since the lowest states are too close to rank with confidence.", "The electrons with a U may settle in several states, and this is the lowest that a search found in this cell."]}, "run_times": {"this_property": ["Our DFT code, r²SCAN+U single point with density of states (36 atoms, 4×4×4 k-mesh, 8×8×8 k-mesh for the density of states, spin-polarised): 13 min on 16 vCPUs (AMD EPYC)."]}}